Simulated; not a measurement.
{"material": "amorphous SiO₂/largely crystalline HfO₂ with an oxide layer of 75% Yb and 25% Ta", "family": "dipole layers between amorphous silica and largely crystalline hafnia", "design": {"dopant": "Yb", "codopant": "Ta", "share": 25}, "added_cations_1e14_per_cm2": {"Ta": 1.81, "Yb": 5.44}, "method": "Learned potentials made this structure. NEP89 quenched the two films, and PET-MAD relaxed them, and then, with every mass set to 25 u, melted the middle of the stack at 5000 K, held it at 3200 K for 4.5 ps, cooled it to 1400 K in 9 ps and then to 100 K, and relaxed it. r²SCAN in VASP at 420 eV (PAW, Γ point, dipole correction) then relaxed it for up to 12 steps, towards 0.12 eV/Å. Atoms tagged 0 stayed where the potentials put them, and those tagged 2 moved as one body. A threshold shift is the vacuum step of a blank, which is the same stack with a layer of HfO₂, less this stack's. The learned potential is poor for open 4f shells, so it melted Lu in place of Yb, and only the DFT relaxation tells the two apart. There Yb is trivalent, with its 4f electrons held in the core, so their levels are left out of the gap. Our DFT code has no PAW file of Eu, Gd or Yb with 4f in the core, so VASP calculated these cells. The undoped ones are our DFT code's.", "check_against_measurements": "This method missed its check: for six elements, differences between mean shifts were 0.32 V off, where 0.25 was allowed and predicting no change gives 0.44. That supports a large change's direction, and not its size. The other quantities are unchecked. No measured shift was compared for Yb.", "limits": "There is no silicon channel, gate metal or fixed charge, and the layer was put at the interface by hand. The potentials have no explicit long-range electrostatics. PET-MAD's energies favour large dipoles more than r²SCAN's do, so it probably exaggerates differences between layers. The slab's free faces can set its gap. The melt's height is fixed by an assumed volume for each oxide, which the added thickness mostly repeats.", "note": "This is one small glass. Its step scatters from glass to glass by 0.6 to 1.2 V, depending on the layer, so only the mean of many is a prediction. A state's shares are of its weight inside VASP's PAW spheres, and another division would give other shares.", "zero_of_the_shifts": "The blank only adds HfO₂ to HfO₂, which should shift nothing, yet its vacuum step lies 0.26 ± 0.05 V from that of the stack with no layer, for an unknown cause. So the zero of these shifts is unsure by about that much, and those from the blank were mostly more negative than the measured ones.", "threshold_shift_of_all_cells_V": {"mean": 0.003, "standard_error": 0.075, "cells": 128, "mean_from_the_stack_with_no_layer": 0.268}, "r2SCAN": {"vacuum_step_hafnia_less_silica_eV": -2.655, "slab_gap_eV": 3.145, "highest_filled_state_shares": {"O": 0.96, "Si": 0.02, "Hf": 0.0, "Yb": 0.02, "Ta": 0.0}, "lowest_empty_state_shares": {"O": 0.18, "Si": 0.0, "Hf": 0.31, "Yb": 0.0, "Ta": 0.52}, "threshold_shift_V": 0.98, "largest_force_left_eV_per_angstrom": 0.137, "dopants": {"Ta": {"effective_coordination_number": 4.79, "oxygen_bond_angstrom": 1.934, "share_of_its_oxygens_on_Si": 0.1, "share_of_its_oxygens_on_Hf": 0.9}, "Yb": {"effective_coordination_number": 5.76, "oxygen_bond_angstrom": 2.229, "share_of_its_oxygens_on_Si": 0.54, "share_of_its_oxygens_on_Hf": 0.54}}, "Si_O_Si_bridges": 40, "oxygens_on_one_Si": 17, "O_O_bonds": 0}, "structure_from_the_learned_potentials": {"cell_angstrom": [10.5, 10.5, 29.0], "elements": "O O O Si O O O Si Si Si O O O O Si O O O O O O O O O O Si Si O O O Si Si O Si O O Si O O O Si Si Si O Si O O Si O O O O O O O O Si O Si O O Si Si O Si O Si Si O Si O O O Hf O O Hf O O Hf O O O Hf O O Hf Hf Hf O O Hf Hf O O O Hf Hf O O O O O O O Hf O Hf Hf Hf O O O O O O O Hf O O Hf O O Hf O Hf O O O Hf Hf O Hf O O O O O O O O Hf Hf O Yb O O O O O Yb O O Ta O O Yb Yb O O O Yb Yb O Ta O", "tags": "1001110110101101100000101001101011100010000010100111001000101100001101112212211111121222211122112122221221111212122211112211211111112121122221211111111111111111111111", "positions_angstrom": [[5.953, 2.832, 9.527], [8.244, 7.063, 5.009], [1.873, 1.411, 6.828], [3.481, 3.485, 11.983], [4.437, 4.237, 13.054], [2.591, 6.534, 9.988], [1.326, 9.439, 7.097], [6.776, 7.094, 10.087], [9.806, 2.741, 9.425], [7.905, 9.722, 8.304], [3.932, 1.878, 12.021], [9.821, 8.393, 6.287], [7.254, 7.036, 11.669], [9.937, 2.48, 13.045], [4.308, 3.884, 6.217], [1.21, 0.559, 12.545], [6.926, 7.603, 14.388], [9.495, 9.501, 8.634], [7.973, 9.884, 5.093], [5.726, 4.216, 5.494], [7.394, 2.097, 5.361], [3.8, 10.243, 7.322], [9.138, 0.391, 11.84], [7.485, 3.846, 7.41], [7.313, 5.821, 9.19], [7.238, 3.66, 5.797], [0.405, 1.994, 6.577], [0.332, 2.158, 10.545], [5.748, 9.504, 15.51], [1.698, 5.361, 7.564], [5.207, 1.081, 12.584], [2.68, 9.256, 7.945], [3.75, 3.928, 10.434], [1.781, 0.402, 14.065], [8.386, 2.315, 10.007], [7.784, 0.582, 7.423], [1.443, 4.853, 6.033], [3.001, 4.612, 5.523], [7.768, 9.47, 19.112], [8.394, 4.509, 5.019], [8.338, 4.94, 8.268], [3.43, 1.327, 7.218], [1.965, 6.646, 8.503], [0.536, 7.417, 8.56], [6.936, 1.721, 10.117], [4.382, 4.26, 7.821], [9.55, 4.33, 9.195], [0.031, 8.687, 7.69], [7.431, 8.528, 7.266], [2.944, 9.217, 9.638], [3.366, 10.474, 14.156], [7.184, 3.991, 13.919], [0.649, 3.451, 5.94], [0.347, 5.81, 5.23], [7.008, 0.17, 9.639], [4.195, 2.248, 6.13], [9.213, 5.822, 5.545], [9.158, 5.789, 7.172], [7.274, 9.046, 15.095], [9.852, 1.128, 5.697], [5.157, 7.378, 9.952], [10.433, 1.344, 11.924], [8.248, 0.815, 5.869], [3.086, 7.684, 7.884], [8.273, 8.459, 5.85], [10.147, 2.132, 7.973], [3.598, 7.812, 10.407], [4.456, 3.295, 9.137], [3.798, 1.894, 8.69], [1.446, 8.493, 15.898], [3.598, 7.946, 12.001], [7.556, 8.467, 9.676], [9.14, 1.037, 21.716], [5.217, 9.874, 22.416], [2.998, 2.518, 18.878], [3.943, 2.731, 23.614], [5.416, 6.195, 22.104], [4.099, 2.747, 16.121], [8.579, 4.472, 18.102], [1.982, 4.056, 19.796], [1.728, 6.28, 20.343], [6.125, 4.777, 18.793], [2.634, 9.589, 19.724], [2.836, 7.757, 23.36], [0.718, 7.024, 16.003], [1.048, 4.407, 21.921], [5.31, 2.661, 22.074], [7.77, 0.995, 23.252], [0.379, 6.404, 21.904], [8.456, 5.841, 15.862], [6.397, 3.583, 16.592], [4.897, 3.172, 18.059], [2.596, 4.41, 23.223], [3.397, 9.712, 23.809], [8.891, 3.913, 21.354], [7.236, 6.842, 20.978], [10.478, 2.606, 22.181], [1.679, 0.604, 18.849], [6.016, 8.143, 22.905], [6.865, 5.982, 23.601], [3.802, 4.314, 21.578], [6.331, 4.38, 21.697], [9.49, 7.878, 21.34], [8.73, 9.516, 23.214], [1.142, 8.352, 22.451], [9.138, 2.551, 17.139], [10.428, 10.025, 19.648], [5.394, 3.679, 14.682], [7.57, 3.805, 19.767], [7.991, 7.616, 22.775], [5.791, 2.586, 19.97], [9.139, 2.664, 23.733], [8.093, 2.013, 18.966], [1.465, 2.74, 23.786], [1.567, 6.166, 23.665], [1.12, 0.748, 22.245], [2.694, 0.655, 17.146], [6.596, 0.664, 19.462], [2.92, 7.19, 17.856], [0.938, 9.202, 17.303], [10.228, 9.845, 21.652], [3.87, 7.784, 21.702], [5.592, 9.453, 20.28], [9.512, 8.996, 17.957], [6.154, 0.052, 23.991], [0.648, 3.925, 13.908], [9.524, 7.111, 18.322], [5.499, 1.076, 17.922], [7.792, 9.996, 13.858], [3.04, 7.701, 19.737], [6.872, 5.527, 16.964], [0.913, 4.537, 18.227], [7.902, 4.308, 23.099], [1.975, 3.728, 12.455], [6.433, 0.933, 21.687], [4.95, 6.889, 19.876], [10.321, 3.762, 15.95], [6.664, 2.747, 23.582], [9.295, 6.04, 23.111], [3.82, 0.935, 21.738], [4.021, 6.023, 23.623], [10.139, 5.685, 17.026], [2.696, 1.131, 23.384], [0.268, 1.602, 17.659], [7.506, 9.504, 11.649], [5.619, 1.667, 14.087], [1.548, 1.863, 14.769], [2.202, 4.781, 15.398], [5.017, 5.688, 15.748], [3.545, 4.735, 17.845], [8.013, 5.935, 13.527], [8.32, 1.554, 15.778], [2.984, 7.899, 15.447], [6.532, 7.901, 19.539], [6.59, 1.591, 11.749], [0.903, 2.453, 20.283], [8.026, 1.668, 13.743], [4.428, 8.57, 13.774], [8.381, 9.072, 16.315], [1.048, 9.586, 14.753], [5.43, 9.995, 12.404], [1.919, 2.809, 16.668], [4.463, 0.598, 16.009], [10.013, 5.37, 13.435], [3.234, 6.007, 16.402], [6.556, 7.353, 17.79]]}, "structure_after_r2SCAN": {"cell_angstrom": [10.5, 10.5, 29.0], "elements": "O O O Si O O O Si Si Si O O O O Si O O O O O O O O O O Si Si O O O Si Si O Si O O Si O O O Si Si Si O Si O O Si O O O O O O O O Si O Si O O Si Si O Si O Si Si O Si O O O Hf O O Hf O O Hf O O O Hf O O Hf Hf Hf O O Hf Hf O O O Hf Hf O O O O O O O Hf O Hf Hf Hf O O O O O O O Hf O O Hf O O Hf O Hf O O O Hf Hf O Hf O O O O O O O O Hf Hf O Yb O O O O O Yb O O Ta O O Yb Yb O O O Yb Yb O Ta O", "tags": "1001110110101101100000101001101011100010000010100111001000101100001101112212211111121222211122112122221221111212122211112211211111112121122221211111111111111111111111", "positions_angstrom": [[5.958, 2.851, 9.498], [8.244, 7.063, 5.009], [1.873, 1.411, 6.828], [3.43, 3.519, 11.881], [4.374, 4.282, 12.954], [2.573, 6.528, 9.99], [1.326, 9.439, 7.097], [6.738, 7.11, 10.017], [9.805, 2.765, 9.398], [7.905, 9.722, 8.304], [3.893, 1.914, 11.92], [9.821, 8.393, 6.287], [7.201, 7.068, 11.601], [9.921, 2.49, 12.932], [4.308, 3.884, 6.217], [1.221, 0.564, 12.381], [6.789, 7.69, 14.229], [9.495, 9.501, 8.634], [7.973, 9.884, 5.093], [5.726, 4.216, 5.494], [7.394, 2.097, 5.361], [3.8, 10.243, 7.322], [9.124, 0.402, 11.745], [7.485, 3.846, 7.41], [7.293, 5.827, 9.161], [7.238, 3.66, 5.797], [0.405, 1.994, 6.577], [0.353, 2.173, 10.475], [5.716, 9.586, 15.444], [1.698, 5.361, 7.564], [5.151, 1.092, 12.482], [2.68, 9.256, 7.945], [3.739, 3.984, 10.364], [1.772, 0.427, 13.898], [8.387, 2.343, 10.001], [7.784, 0.582, 7.423], [1.443, 4.853, 6.033], [3.001, 4.612, 5.523], [7.699, 9.61, 18.863], [8.394, 4.509, 5.019], [8.338, 4.94, 8.268], [3.43, 1.327, 7.218], [1.965, 6.646, 8.503], [0.536, 7.417, 8.56], [6.941, 1.74, 10.074], [4.382, 4.26, 7.821], [9.542, 4.355, 9.211], [0.031, 8.687, 7.69], [7.431, 8.528, 7.266], [2.926, 9.221, 9.634], [3.351, 10.492, 14.017], [7.149, 4.002, 13.745], [0.649, 3.451, 5.94], [0.347, 5.81, 5.23], [7.01, 0.185, 9.62], [4.195, 2.248, 6.13], [9.213, 5.822, 5.545], [9.158, 5.789, 7.172], [7.21, 9.112, 14.96], [9.852, 1.128, 5.697], [5.128, 7.389, 9.895], [10.425, 1.346, 11.819], [8.248, 0.815, 5.869], [3.086, 7.684, 7.884], [8.273, 8.459, 5.85], [10.147, 2.132, 7.973], [3.577, 7.812, 10.369], [4.458, 3.296, 9.112], [3.798, 1.894, 8.69], [1.387, 8.524, 15.673], [3.588, 7.917, 11.965], [7.527, 8.481, 9.633], [9.016, 1.188, 21.433], [5.092, 10.025, 22.134], [2.905, 2.632, 18.68], [3.819, 2.882, 23.332], [5.292, 6.346, 21.822], [4.033, 2.822, 15.942], [8.482, 4.609, 17.868], [1.883, 4.203, 19.536], [1.622, 6.415, 20.091], [6.007, 4.92, 18.539], [2.531, 9.693, 19.473], [2.712, 7.908, 23.078], [0.685, 7.038, 15.77], [0.924, 4.558, 21.639], [5.186, 2.812, 21.791], [7.646, 1.146, 22.97], [0.254, 6.555, 21.621], [8.363, 5.943, 15.636], [6.32, 3.696, 16.404], [4.794, 3.285, 17.84], [2.472, 4.561, 22.941], [3.273, 9.863, 23.527], [8.768, 4.058, 21.091], [7.138, 6.973, 20.719], [10.354, 2.756, 21.898], [1.622, 0.768, 18.663], [5.891, 8.294, 22.623], [6.74, 6.133, 23.319], [3.678, 4.466, 21.296], [6.206, 4.531, 21.414], [9.371, 8.039, 21.074], [8.606, 9.667, 22.932], [1.018, 8.503, 22.169], [9.084, 2.658, 16.952], [10.353, 10.157, 19.404], [5.365, 3.68, 14.515], [7.46, 3.963, 19.499], [7.867, 7.767, 22.493], [5.706, 2.728, 19.721], [9.015, 2.815, 23.451], [8.008, 2.17, 18.748], [1.341, 2.891, 23.504], [1.442, 6.317, 23.382], [0.996, 0.9, 21.963], [2.62, 0.753, 16.981], [6.534, 0.81, 19.221], [2.87, 7.267, 17.619], [0.873, 9.221, 17.073], [10.103, 9.996, 21.37], [3.746, 7.936, 21.42], [5.508, 9.612, 20.018], [9.478, 9.095, 17.746], [6.03, 0.202, 23.709], [0.576, 4.001, 13.72], [9.482, 7.21, 18.103], [5.422, 1.211, 17.716], [7.718, 10.068, 13.738], [2.936, 7.818, 19.469], [6.762, 5.644, 16.721], [0.791, 4.636, 17.994], [7.778, 4.459, 22.817], [1.916, 3.763, 12.31], [6.309, 1.084, 21.405], [4.863, 7.027, 19.643], [10.237, 3.848, 15.735], [6.54, 2.898, 23.3], [9.17, 6.192, 22.829], [3.696, 1.086, 21.456], [3.897, 6.174, 23.34], [10.033, 5.772, 16.795], [2.571, 1.282, 23.102], [0.201, 1.696, 17.458], [7.477, 9.523, 11.578], [5.562, 1.69, 13.986], [1.533, 1.888, 14.596], [2.124, 4.814, 15.158], [4.937, 5.761, 15.528], [3.406, 4.801, 17.629], [7.954, 5.973, 13.372], [8.247, 1.636, 15.642], [2.927, 7.944, 15.226], [6.449, 8.046, 19.276], [6.563, 1.609, 11.697], [0.803, 2.606, 20.043], [8.002, 1.72, 13.591], [4.48, 8.563, 13.666], [8.362, 9.084, 16.12], [0.992, 9.622, 14.546], [5.377, 10.012, 12.287], [1.847, 2.88, 16.446], [4.391, 0.668, 15.841], [9.942, 5.422, 13.212], [3.142, 6.069, 16.148], [6.467, 7.47, 17.536]]}, "run_times": ["melt and quench of 2 cells with the learned potential PET-MAD, 64 runs (166 atoms): 2,061 to 5,567 s each on 4 vCPUs (AMD EPYC, Intel Xeon).", "r²SCAN relaxation in VASP, 128 runs (166 atoms): 935 to 7,889 s each on 16 vCPUs (AMD EPYC, Intel Xeon).", "HSE06 single point in VASP, 4 runs (166 atoms): 1,552 to 1,945 s each on 16 vCPUs (AMD EPYC)."]}